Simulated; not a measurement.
{"formula": "La4O4Se3", "space_group": "Amm2", "property": "electric field gradients and quadrupole couplings", "method": {"name": "r²SCAN", "program": "dft", "known_error": "In our tests on 74 crystals, 83 quadrupole couplings of various elements lay typically 10% from the measured ones, and within 25% four times in five, though small ones can be far off."}, "notes": ["The gradients are for atoms at rest. Vzz is the tensor's principal value of largest size. A coupling is the size of eQVzz/h, for the isotope's tabulated quadrupole moment Q (Stone, IAEA, INDC(NDS)-0833, 2021). A site's number counts its element's sites in the structure's order.", "The remaining notes are on the crystal's structure and ground state.", "The gap in r²SCAN is typically 20 to 30% too narrow, by our tests."], "structure": {"cell": {"a": 8.571, "b": 4.107, "c": 13.245}, "sites": [["La", "2a", 0, 0, 0], ["La", "2b", 0.5, 0, 0.0174], ["La", "4c", 0.2368, 0, 0.6844], ["O", "2a", 0, 0, 0.5864], ["O", "2b", 0.5, 0, 0.6148], ["O", "4c", 0.244, 0, 0.0892], ["Se", "2a", 0, 0, 0.3106], ["Se", "4c", 0.3548, 0, 0.3569]], "relaxed_in": "r²SCAN", "starting_structure": "a measured one from the Crystallography Open Database"}, "values": {"sites": {"La1": {"Vzz_1e21_V_per_m2": -11.2, "asymmetry": 0.36, "Vzz_axis": "along b", "isotope": "139La", "quadrupole_coupling_size_MHz": 55.8, "highest_NQR_line_MHz": 11.8}, "La2": {"Vzz_1e21_V_per_m2": 11.4, "asymmetry": 0.69, "Vzz_axis": "along c", "isotope": "139La", "quadrupole_coupling_size_MHz": 57.0, "highest_NQR_line_MHz": 11.6}, "La3": {"Vzz_1e21_V_per_m2": 8.98, "asymmetry": 0.15, "Vzz_axis": "at 59° to its shortest bond (to O)", "isotope": "139La", "quadrupole_coupling_size_MHz": 44.7, "highest_NQR_line_MHz": 9.56}, "O1": {"Vzz_1e21_V_per_m2": -0.9, "asymmetry": 0.03, "isotope": "17O", "quadrupole_coupling_size_MHz": 0.558, "highest_NQR_line_MHz": 0.167}, "O2": {"Vzz_1e21_V_per_m2": 0.57, "asymmetry": 0.11, "isotope": "17O", "quadrupole_coupling_size_MHz": 0.35, "highest_NQR_line_MHz": 0.105}, "O3": {"Vzz_1e21_V_per_m2": 0.47, "asymmetry": 0.16, "isotope": "17O", "quadrupole_coupling_size_MHz": 0.289, "highest_NQR_line_MHz": 0.086}, "Se1": {"Vzz_1e21_V_per_m2": 9.66, "asymmetry": 0.35}, "Se2": {"Vzz_1e21_V_per_m2": 50.1, "asymmetry": 0.01}}}, "ground_state": {"method": "r²SCAN", "program": "dft", "energy_above_hull_meV_per_atom": 0, "magnetic_order": "none"}, "run_times": {"this_property": ["r²SCAN single point with electric field gradients (11 atoms, 162 k-points): 13 s on 4 vCPUs (AMD EPYC)."]}}